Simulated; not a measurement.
{"formula": "NiCrV4O12", "space_group": "P1", "property": "phonon spectrum", "method": {"name": "harmonic phonons by finite displacements in r²SCAN+U", "program": "The DFT code for the forces and phonopy 4.13 for the interpolation, with our own scripts for the force constants and sums", "known_error": "In our tests of r²SCAN on magnetic insulators, mostly with a U, the highest optical frequency at Γ, without any longitudinal shift, was typically 1% from the measured one and at worst 35% (17 crystals), and the entropy, which lacks the spins' part, up to 22% too low (4)."}, "notes": ["The force constants are from frozen waves at 8 distinct wavevectors, on a superlattice that is at least 11 Å across. The softest waves were calculated again with more k-points.", "The sums over the modes are given whether or not the crystal survives to each temperature, and leave out anharmonicity, thermal expansion and the spins' part.", "The forces are those of its calculated ferrimagnetic order at 0 K.", "An instability between the calculated wavevectors could be missed, as could a weak one to a uniform strain.", "The Debye temperature is that of a Debye spectrum with the same mean frequency, and can lie far from the usual one, which rests on the sound waves.", "Wavevectors q are in the reciprocal axes of the conventional cell.", "The remaining notes are on the crystal's structure and ground state.", "In our tests on oxides, the gap in r²SCAN with a U missed measured ones by 0.5 eV on average, and was about as often too wide as too narrow.", "r²SCAN+U can choose the wrong magnetic order, or give one to a crystal that really has none.", "With a U, an order of the d orbitals can distort a crystal far more than it really does."], "caution": "Some of these results are doubtful; see the notes after them.", "values": {"has_imaginary_modes": false, "highest_frequency_cm-1": 996, "optical_frequencies_at_gamma_cm-1": [74, 88, 98, 122, 137, 151, 160, 165, 179, 184, 189, 200, 203, 221, 225, 228, 239, 259, 264, 281, 287, 301, 308, 321, 333, 340, 344, 356, 363, 380, 385, 398, 410, 439, 457, 463, 529, 542, 611, 666, 673, 721, 739, 789, 807, 834, 851, 902, 911, 941, 961], "frequencies_at_zone_boundary_cm-1": {"q = (0, 1/2, 1/2)": [27, 51, 77, 88, 99, 99, 132, 140, 158, 162, 179, 184, 187, 200, 205, 213, 214, 232, 237, 248, 251, 271, 287, 294, 304, 310, 317, 323, 331, 340, 353, 360, 367, 397, 404, 413, 450, 462, 479, 534, 545, 612, 672, 674, 733, 740, 786, 814, 834, 880, 898, 918, 952, 996], "q = (1/2, 1/2, 0)": [41, 75, 78, 92, 107, 129, 131, 148, 159, 168, 177, 183, 192, 202, 207, 217, 231, 231, 236, 247, 254, 264, 274, 285, 294, 299, 309, 318, 322, 333, 352, 367, 378, 389, 403, 410, 439, 453, 472, 516, 563, 583, 671, 724, 742, 769, 789, 821, 850, 873, 891, 927, 955, 968], "q = (1/2, 0, 1/2)": [41, 51, 79, 108, 112, 126, 134, 143, 154, 168, 174, 187, 195, 198, 206, 211, 225, 232, 239, 242, 257, 264, 273, 286, 289, 301, 310, 319, 330, 346, 348, 366, 375, 390, 406, 411, 444, 466, 480, 518, 561, 581, 663, 733, 747, 768, 796, 837, 855, 874, 892, 907, 939, 979], "q = (1/2, 1/2, 1/2)": [49, 67, 107, 110, 121, 131, 139, 150, 153, 170, 173, 186, 190, 198, 217, 219, 227, 230, 236, 246, 253, 258, 274, 282, 293, 307, 318, 321, 322, 345, 348, 352, 386, 392, 403, 410, 446, 460, 480, 517, 565, 580, 664, 735, 745, 775, 786, 835, 850, 878, 893, 910, 958, 982], "q = (0, 0, 1/2)": [56, 64, 71, 77, 84, 112, 121, 128, 129, 152, 172, 175, 179, 198, 207, 214, 221, 233, 240, 246, 261, 270, 271, 284, 307, 310, 314, 320, 331, 347, 356, 364, 375, 395, 405, 412, 448, 466, 471, 532, 539, 611, 668, 674, 736, 754, 790, 820, 832, 857, 907, 933, 940, 979], "q = (0, 1/2, 0)": [58, 67, 69, 78, 82, 111, 116, 128, 137, 154, 172, 174, 190, 196, 209, 213, 227, 232, 235, 253, 260, 268, 278, 283, 297, 310, 315, 321, 327, 344, 354, 359, 383, 392, 405, 413, 445, 457, 467, 529, 538, 612, 672, 673, 723, 741, 787, 812, 835, 860, 899, 932, 955, 976], "q = (1/2, 0, 0)": [76, 83, 91, 96, 104, 113, 130, 133, 143, 154, 165, 184, 193, 198, 199, 209, 217, 229, 234, 242, 251, 261, 269, 274, 296, 311, 320, 329, 337, 343, 350, 368, 373, 387, 403, 410, 433, 459, 474, 516, 561, 577, 668, 727, 736, 780, 801, 832, 854, 858, 892, 909, 938, 966]}, "dispersion_cm-1": {"(ζ, 0, 0)": {"ζ = 0": [0, 0, 0, 74, 88, 98, 122, 137, 151, 160, 165, 179, 184, 189, 200, 203, 221, 225, 228, 239, 259, 264, 281, 287, 301, 308, 321, 333, 340, 344, 356, 363, 380, 385, 398, 410, 439, 457, 463, 529, 542, 611, 666, 673, 721, 739, 789, 807, 834, 851, 902, 911, 941, 961], "ζ = 1/4*": [34, 49, 74, 91, 104, 120, 125, 140, 146, 153, 160, 173, 187, 193, 200, 206, 216, 223, 235, 240, 252, 260, 276, 286, 300, 314, 322, 329, 334, 345, 356, 366, 374, 385, 401, 410, 436, 459, 470, 524, 545, 598, 666, 718, 724, 756, 790, 815, 844, 850, 902, 910, 941, 964], "ζ = 1/2": [76, 83, 91, 96, 104, 113, 130, 133, 143, 154, 165, 184, 193, 198, 199, 209, 217, 229, 234, 242, 251, 261, 269, 274, 296, 311, 320, 329, 337, 343, 350, 368, 373, 387, 403, 410, 433, 459, 474, 516, 561, 577, 668, 727, 736, 780, 801, 832, 854, 858, 892, 909, 938, 966]}, "(0, ζ, 0)": {"ζ = 0": [0, 0, 0, 74, 88, 98, 122, 137, 151, 160, 165, 179, 184, 189, 200, 203, 221, 225, 228, 239, 259, 264, 281, 287, 301, 308, 321, 333, 340, 344, 356, 363, 380, 385, 398, 410, 439, 457, 463, 529, 542, 611, 666, 673, 721, 739, 789, 807, 834, 851, 902, 911, 941, 961], "ζ = 1/4*": [35, 39, 66, 77, 85, 95, 120, 133, 148, 151, 168, 180, 187, 195, 202, 211, 219, 227, 233, 245, 256, 268, 278, 286, 304, 310, 317, 325, 331, 348, 353, 361, 384, 388, 402, 411, 443, 457, 465, 530, 539, 611, 669, 673, 722, 740, 789, 810, 831, 856, 904, 918, 953, 965], "ζ = 1/2": [58, 67, 69, 78, 82, 111, 116, 128, 137, 154, 172, 174, 190, 196, 209, 213, 227, 232, 235, 253, 260, 268, 278, 283, 297, 310, 315, 321, 327, 344, 354, 359, 383, 392, 405, 413, 445, 457, 467, 529, 538, 612, 672, 673, 723, 741, 787, 812, 835, 860, 899, 932, 955, 976]}, "(0, 0, ζ)": {"ζ = 0": [0, 0, 0, 74, 88, 98, 122, 137, 151, 160, 165, 179, 184, 189, 200, 203, 221, 225, 228, 239, 259, 264, 281, 287, 301, 308, 321, 333, 340, 344, 356, 363, 380, 385, 398, 410, 439, 457, 463, 529, 542, 611, 666, 673, 721, 739, 789, 807, 834, 851, 902, 911, 941, 961], "ζ = 1/4*": [34, 40, 62, 79, 82, 96, 123, 131, 146, 158, 166, 178, 186, 193, 197, 208, 221, 229, 238, 248, 252, 271, 274, 282, 303, 311, 321, 327, 334, 345, 355, 364, 378, 391, 402, 411, 446, 461, 467, 530, 540, 611, 667, 674, 733, 741, 790, 812, 833, 855, 907, 920, 940, 970], "ζ = 1/2": [56, 64, 71, 77, 84, 112, 121, 128, 129, 152, 172, 175, 179, 198, 207, 214, 221, 233, 240, 246, 261, 270, 271, 284, 307, 310, 314, 320, 331, 347, 356, 364, 375, 395, 405, 412, 448, 466, 471, 532, 539, 611, 668, 674, 736, 754, 790, 820, 832, 857, 907, 933, 940, 979]}}, "density_of_states": {"bin_width_cm-1": 50, "percent_of_modes": [2, 6, 8, 10, 11, 9, 10, 7, 5, 4, 3, 2, 1, 3, 4, 3, 4, 3, 4, 3]}, "mean_frequency_cm-1": 397, "mean_frequency_by_element_cm-1": {"Ni": 197, "Cr": 281, "V": 384, "O": 427}, "debye_temperature_of_the_mean_frequency_K": 761, "widest_gap_cm-1": 51, "branch_groups": [{"branches": 36, "range_cm-1": [0, 414], "kinetic_energy_percent": {"O": 63, "V": 21}}, {"branches": 3, "range_cm-1": [433, 480], "kinetic_energy_percent": {"O": 77, "V": 13}}, {"branches": 2, "range_cm-1": [516, 565], "kinetic_energy_percent": {"O": 57, "V": 43}}, {"branches": 1, "range_cm-1": [577, 612], "kinetic_energy_percent": {"V": 55, "O": 45}}, {"branches": 12, "range_cm-1": [663, 996], "kinetic_energy_percent": {"O": 77, "V": 22}}], "zero_point_energy_meV_per_atom": 73.8, "vibrational_free_energy_meV_per_atom": {"50 K": 74, "100 K": 72, "200 K": 63, "298 K": 46, "600 K": -38, "1000 K": -204}, "vibrational_entropy_J_per_K_mol_atoms": {"50 K": 1.5, "100 K": 5.0, "200 K": 12.7, "298 K": 19.2, "600 K": 33.6, "1000 K": 45.6}, "isochoric_heat_capacity_J_per_K_mol_atoms": {"50 K": 2.8, "100 K": 7.7, "200 K": 14.5, "298 K": 18.2, "600 K": 22.6, "1000 K": 24.0}, "isochoric_specific_heat_at_298_K_J_per_g_K": 0.646, "mean_on_site_force_constant_N_per_m": {"Ni": 159, "Cr": 288, "V": 672, "O": 239}, "rms_displacement_along_one_axis_at_298_K_Å": null, "rms_displacement_along_one_axis_at_0_K_Å": null, "rms_displacement_by_axis_at_298_K_Å": null}, "structure": {"cell": {"a": 5.667, "b": 6.632, "c": 6.692, "alpha": 84.02, "beta": 75.55, "gamma": 74.14}, "sites": [["Ni", "1a", 0, 0, 0], ["Cr", "1a", 0.4976, 0.8359, 0.165], ["V", "1a", 0.4784, 0.3077, 0.2898], ["V", "1a", 0.4831, 0.7212, 0.6866], ["V", "1a", 0.9873, 0.525, 0.882], ["V", "1a", 0.988, 0.1203, 0.4724], ["O", "1a", 0.0108, 0.2945, 0.0114], ["O", "1a", 0.1169, 0.9468, 0.2807], ["O", "1a", 0.1765, 0.3004, 0.43], ["O", "1a", 0.2797, 0.5434, 0.737], ["O", "1a", 0.3833, 0.878, 0.9061], ["O", "1a", 0.4676, 0.5462, 0.1844], ["O", "1a", 0.5388, 0.8385, 0.4474], ["O", "1a", 0.5874, 0.1168, 0.1147], ["O", "1a", 0.6779, 0.2555, 0.4624], ["O", "1a", 0.7864, 0.5498, 0.7209], ["O", "1a", 0.8638, 0.734, 0.0478], ["O", "1a", 0.9924, 0.0021, 0.6994]], "relaxed_in": "r²SCAN+U (U = 2.4 eV on Ni, 1 eV on Cr and 1 eV on V)", "starting_structure": "a calculated one from the Alexandria database"}, "ground_state": {"method": "r²SCAN+U", "program": "dft", "energy_above_hull_meV_per_atom": 53, "magnetic_order": "ferrimagnetic"}, "notes_on_the_results": {"notes": ["With so small a gap the electrons are smeared by 0.15 eV, as a metal's are, which can put some of them across it.", "The band gap in r²SCAN+U is too small for Born charges, so the LO–TO splitting is left out near Γ, and the top of each band of modes may be too low. So may the highest frequency, and any gap between the bands may be too wide or not be real.", "No mode is imaginary at the wavevectors that were calculated. Between them the interpolation dips to 17i cm⁻¹ in a few modes, which is probably its own error. Calculated directly at q = (1/4, 1/2, 1/2), where it gave 15i, the lowest mode is 35 cm⁻¹. The interpolation dips at q = (−1/8, 1/8, 1/8) too, where there is no direct result.", "The zone's boundary is listed only where a wave doubles the cell. The softest mode there has 58% of its kinetic energy on O and 41% on V. O moves furthest.", "The displacements are unsettled and may be far off, and the sums at 50 to 200 K are less sure than the rest, since they rest on the longest waves, which the interpolation makes too soft.", "Its d or f orbitals are ordered, and how its modes split depends on which of their states the search found.", "The dispersion's lines are in the reciprocal axes of the conventional cell, and run from Γ up to the wave that doubles the primitive cell. A point with * is interpolated, which is least sure for the lowest branches, and can make a real mode imaginary. Here the interpolation may well make the lowest modes too soft. Without the LO–TO splitting, its longitudinal modes may be too low at ζ = 0, and any interpolated point is less sure.", "The remaining notes are on the crystal's structure and ground state.", "The crystal's relaxation began in space group C2 with 18 atoms in the primitive cell, and didn't keep that symmetry.", "Against the structure on which the magnetic orders were first compared, the lowest one's relaxation strains the crystal by up to 1.2% and shifts atoms by up to 0.12 Å."]}, "run_times": {"this_property": ["r²SCAN+U single point, 759 runs (spin-polarised): from 36 s (18 atoms, 256 k-points) to 22 min (36 atoms, 240 k-points) on 16 vCPUs, summing to 54 h.", "phonopy, phonon spectrum and thermal properties from given force constants (18 atoms): 3 s on 4 vCPUs (Intel Xeon).", "phonopy, phonon density of states from given force constants (18 atoms): 2 s on 4 vCPUs (Intel Xeon).", "phonopy, phonon dispersion from given force constants (18 atoms): 2 s on 4 vCPUs (Intel Xeon).", "Together these used 864 vCPU-hours."]}}